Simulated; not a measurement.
{"formula": "LiAuSn", "space_group": "P6_3/mmc", "property": "plasma frequency and Fermi velocity", "method": {"name": "r²SCAN", "program": "The DFT code and BoltzTraP2 26.3.1", "known_error": "In our tests on 28 metals, its plasma frequencies missed the measured ones by 13% in the median and were mostly too high, most of all in the magnets Fe and FeSn, at 1.7 and 2.6 times the measured."}, "notes": ["BoltzTraP2 interpolated the bands from 352 irreducible k-points. The sums over the Fermi surface are at 300 K, without spin–orbit coupling. The plasma frequency is Drude's, unscreened. All electrons are taken to have one mean free path λ, which isn't calculated. Correlations that make electrons heavier are left out."], "values": {"plasma_frequency_eV": 6.28, "rms_fermi_velocity_1e5_m_per_s": 10.7, "resistivity_times_mean_free_path_1e-16_ohm_m2": 14.0, "lowest_plasma_frequency_eV": 5.57, "highest_plasma_frequency_eV": 7.5, "resistivity_times_mean_free_path_along_best_axis_1e-16_ohm_m2": 11.0, "resistivity_times_mean_free_path_along_worst_axis_1e-16_ohm_m2": 16.2}, "structure": {"cell": {"a": 4.714, "c": 6.021}, "sites": [["Li", "2a", 0, 0, 0], ["Au", "2c", "1/3", "2/3", 0.25], ["Sn", "2d", "1/3", "2/3", 0.75]], "relaxed_in": "r²SCAN", "starting_structure": "a measured one from the Crystallography Open Database"}, "ground_state": {"method": "r²SCAN", "program": "dft", "energy_above_hull_meV_per_atom": 0, "magnetic_order": "none"}, "notes_on_the_results": {"notes": ["The plasma frequency is 5.57 eV in the ab plane and 7.50 along c, with a root mean square of 6.28. On their own k-mesh, these sums have 0.26 states per eV and atom at the Fermi level.", "The resistivity times λ is 16.2 × 10⁻¹⁶ Ω m² in the ab plane and 11.0 along c, with a harmonic mean of 14.0."]}, "run_times": {"this_property": ["r²SCAN single point with band energies, 2 runs (6 atoms, 567 k-points): 9 s (bands at 70 k-points) and 15 s (bands at 144 k-points) on 4 vCPUs (AMD EPYC).", "r²SCAN single point with band energies, 3 runs (6 atoms, 567 k-points): from 6 s (bands at 352 k-points) to 10 s (bands at 320 k-points) on 16 vCPUs (AMD EPYC), summing to 25 s.", "BoltzTraP2, band interpolation and Boltzmann transport, 3 runs (6 atoms, 6 bands): from 10 s (352 irreducible k-points) to 13 s (144 irreducible k-points) on 4 vCPUs (AMD EPYC), summing to 36 s.", "Together these used 11 vCPU-minutes."]}}